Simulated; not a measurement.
{"formula": "BaPdSb2", "space_group": "Cmcm", "property": "relaxed structure and formation energy", "method": {"name": "r²SCAN+rVV10", "program": "dft", "known_error": "On compounds with a large volume per atom in our tests, it missed measured formation enthalpies by 0.06 eV per atom and volumes by 1.7% on average."}, "notes": ["A learned potential took the relaxation's first steps, and DFT finished it. No distortion of lower symmetry was looked for, except any that an order of spins or orbitals brings, so the crystal may be unstable against one.", "The values with spin–orbit coupling rest on a further run, with no atom moved. All the others leave it out.", "The hull is built from a list of measured and predicted phases of these elements, in the same method. Most of those were relaxed by a learned potential and then loosely by DFT, which in a few left the potential's cell as it was.", "In our tests the cohesive energies of 22 transition metals missed by 0.4 eV per atom on average, and a compound carries its elements' errors in proportion.", "The states at the Fermi level are averaged over about 0.1 eV.", "A label such as Sb1 counts that element's sites, in the structure's order.", "Our list of phases has no other structure of this formula, so none was compared."], "structure": {"cell": {"a": 4.912, "b": 18.556, "c": 4.913}, "sites": [["Ba", "4c", 0, 0.1068, 0.25], ["Pd", "4c", 0, 0.3132, 0.25], ["Sb", "4c", 0, 0.4572, 0.25], ["Sb", "4c", 0, 0.7495, 0.25]], "relaxed_in": "r²SCAN+rVV10", "before_relaxation": {"source": "a calculated one from the Materials Project", "space_group": "Cmcm", "cell": {"a": 4.925, "b": 18.529, "c": 5.011}, "sites": [["Ba", "4c", 0, 0.1064, 0.25], ["Pd", "4c", 0, 0.3128, 0.25], ["Sb", "4c", 0, 0.4584, 0.25], ["Sb", "4c", 0, 0.7486, 0.25]]}}, "values": {"formation_energy_eV_per_atom": -0.915, "energy_above_hull_meV_per_atom": 0, "cohesive_energy_eV_per_atom": 3.98, "band_gap_eV": 0.0, "states_at_fermi_level_per_eV_per_atom": 0.29, "unenhanced_sommerfeld_coefficient_mJ_per_K2_per_mol_of_atoms": 0.69, "density_g_per_cm3": 7.23, "volume_Å3_per_atom": 27.99, "magnetic_order": "none", "formation_energy_with_spin_orbit_eV_per_atom": -0.914, "band_gap_with_spin_orbit_eV": 0.0, "states_at_fermi_level_with_spin_orbit_per_eV_per_atom": 0.3, "dimensions_of_bonding": 3, "is_polar": false, "nearest_neighbours_Å": {"Pd–Sb": 2.67, "Ba–Sb": 3.61}, "neighbours": {"Ba": "10 Sb at 3.61 to 3.71 Å and 5 Pd (4 at 3.78 and 1 at 3.83 Å)", "Pd": "5 Sb (1 at 2.67, 2 at 2.72 and 2 at 2.73 Å) and 5 Ba (4 at 3.78 and 1 at 3.83 Å)", "Sb1": "1 Pd at 2.67 Å, 2 Sb at 2.93 Å and 6 Ba (4 at 3.67 and 2 at 3.71 Å)", "Sb2": "4 Pd (2 at 2.72 and 2 at 2.73 Å), 4 Sb at 3.47 Å and 4 Ba (2 at 3.61 and 2 at 3.62 Å)"}, "lowest_mixture_of_other_formulas": [{"formula": "BaPd2Sb2", "space_group": "P4/nmm", "share_of_atoms": 0.625, "formation_energy_eV_per_atom": -0.873, "structure_is_from": "the Materials Project"}, {"formula": "BaSb2", "space_group": "P2_1/m", "share_of_atoms": 0.375, "formation_energy_eV_per_atom": -0.903, "structure_is_from": "the Materials Project"}], "energy_above_that_mixture_meV_per_atom": -31}, "notes_on_the_results": {"notes": ["The formation energy is relative to bcc Ba, fcc Pd (ferromagnetic in r²SCAN+rVV10, unlike the real metal; the moments lower it by about 10 meV per atom) and rhombohedral Sb.", "The relaxed crystal is itself among the listed phases, one from the Materials Project, and the Materials Project or the COD lists a sample in its space group.", "No moments survive from a start with parallel spins.", "Its electrons could fill whole bands, but these overlap the next by at least 1.17 eV."]}, "run_times": {"relaxation_and_ground_state": ["r²SCAN+rVV10 single point, 2 runs (8 atoms): 18 s (189 k-points, light settings) and 24 s (48 k-points, spin-polarised) on 4 vCPUs (AMD EPYC).", "r²SCAN+rVV10 single point, 2 runs (8 atoms): 11 s (189 k-points, spin-polarised, light settings) and 16 s (400 k-points) on 16 vCPUs.", "r²SCAN+rVV10 relaxation (8 atoms, 160 k-points, 6 steps): 34 s on 16 vCPUs (AMD EPYC).", "r²SCAN+rVV10 single point with band energies (8 atoms, 216 k-points, bands at 202 k-points): 9 s on 16 vCPUs (AMD EPYC).", "r²SCAN+rVV10 single point with density of states (8 atoms, 100 k-points, 800-point k-mesh for the density of states): 7 s on 16 vCPUs (AMD EPYC).", "r²SCAN+rVV10+SOC single point with density of states (8 atoms, 100 k-points, 800-point k-mesh for the density of states): 1.7 min on 16 vCPUs (AMD EPYC).", "Together these used 51 vCPU-minutes."]}}